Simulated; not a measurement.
{"formula": "BaCe2CoS5", "space_group": "I4/mcm", "property": "a calculation that gave no result", "of": {"calculation": "the electrons' response", "settings": {"functional": "hse06"}}, "method": {"name": "the electrons' response in HSE06, for the crystal as relaxed in r²SCAN", "program": "dft"}, "notes": ["The remaining notes are on the crystal's structure and ground state.", "r²SCAN leaves the 4f electron of trivalent Ce at the Fermi level, which can make an insulator a metal. A partly filled 4f shell has several states in r²SCAN, and a calculation can end in one that is up to 0.1 eV per atom above the lowest.", "Beside the open 4f shell of trivalent Ce, Eu or Yb, the gap in r²SCAN usually opens at the 4f levels, and was 4 to 8 times too narrow in our tests on five oxides.", "r²SCAN can choose the wrong magnetic order, or give one to a crystal that really has none."], "caution": "The crystal's structure or ground state is in some doubt; see the notes after the results.", "structure": {"cell": {"a": 7.897, "c": 13.536}, "sites": [["Ba", "4a", 0, 0, 0.25], ["Ce", "8h", 0.163, 0.663, 0], ["Co", "4b", 0, 0.5, 0.25], ["S", "4c", 0, 0, 0], ["S", "16l", 0.147, 0.647, 0.3639]], "relaxed_in": "r²SCAN", "starting_structure": "a measured one from the Crystallography Open Database"}, "ground_state": {"method": "r²SCAN", "program": "dft", "energy_above_hull_meV_per_atom": 0, "magnetic_order": "antiferromagnetic", "kind_of_order_is_decided_in_this_method": false}, "notes_on_the_results": {"notes": ["The electrons did not reach self-consistency.", "The remaining notes are on the crystal's structure and ground state.", "The magnetic order is undecided, since the lowest states are too close to rank with confidence.", "In its magnetic order, a distortion shifts atoms by up to 0.02 Å, which is averaged out in the structure that is given."]}, "run_times": {"this_calculation": ["HSE06 single point, with its SCF unconverged, 2 runs (36 atoms, 12 k-points, spin-polarised): 5.9 to 6.8 min each on 16 vCPUs."]}}